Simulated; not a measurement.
{"formula": "Sr10Bi3Sb3", "space_group": "P-62m", "property": "band gap", "method": {"name": "HSE06, without phonons or spin–orbit coupling", "program": "dft", "known_error": "In our tests HSE06 closed several narrow gaps, of up to 0.3 eV, and an optical one of 0.75 eV. A zero can also be false where the real crystal has a lower symmetry."}, "caution": "The crystal's structure or ground state is in some doubt; see the notes after the results.", "values": {"band_gap_eV": 0.0}, "structure": {"cell": {"a": 9.597, "c": 7.429}, "sites": [["Sr", "3f", 0.2523, 0, 0], ["Sr", "3g", 0.7472, 0, 0.5], ["Sr", "4h", "1/3", "2/3", 0.2526], ["Bi", "3f", 0.6096, 0, 0], ["Sb", "3g", 0.3898, 0, 0.5]], "relaxed_in": "r²SCAN+rVV10", "starting_structure": "a calculated one from the Alexandria database"}, "ground_state": {"method": "r²SCAN+rVV10", "program": "dft", "energy_above_hull_meV_per_atom": 2, "band_gap_eV": 0.0, "band_gap_with_spin_orbit_eV": 0.0, "magnetic_order": "ferromagnetic", "kind_of_order_is_decided_in_this_method": false}, "notes_on_the_results": {"notes": ["The valence and conduction bands overlap, by at least 0.27 eV.", "It isn't counted as a half-metal in HSE06: the majority spin has a gap of 0.36 eV, but the Fermi level lies at or beyond its lower edge.", "The remaining notes are on the crystal's structure and ground state.", "The magnetic order is undecided, since a rougher run with opposed spins, which are slight within the atomic spheres, ended near or below parallel spins and wasn't followed up. DFT often gives a metal weak moments that the real one lacks, so this one's may not be real."]}, "run_times": {"this_property": ["HSE06 single point with band energies (16 atoms, 36 k-points, bands at 1 k-point, spin-polarised): 51 s on 32 vCPUs (AMD EPYC)."]}}